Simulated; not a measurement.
{"formula": "Sr2Zn3Al5", "space_group": "Ibam", "property": "Bader charges", "method": {"name": "r²SCAN, with Bader's analysis of the density", "program": "our DFT code", "known_error": "In our tests on over 100 crystals, our DFT code's and VASP's mean charges of an element differed by 0.01 e in the median, and by about 0.3 e at most, in perchlorates, where our DFT code's match a calculation with all the electrons."}, "notes": ["Sites are numbered by element in the order of the structure's list, and are given only where an element's atoms differ by 0.05 e or more.", "A Bader charge is not an oxidation state: in a salt it's usually smaller, and in an alloy it also counts how the atoms share the space.", "Our own script averages the atoms' charges, and gives any maximum of the density on a bond between two like atoms of a non-metal or metalloid to those atoms.", "Electrons between the atoms, as in an electride, count as an atom's unless the density has a maximum there."], "structure": {"cell": {"a": 11.264, "b": 12.185, "c": 6.072}, "sites": [["Sr", "8j", 0.248, 0.126, 0], ["Zn", "4a", 0, 0, 0.25], ["Zn", "8j", 0.1378, 0.378, 0], ["Al", "4b", 0.5, 0, 0.25], ["Al", "8g", 0, 0.2566, 0.25], ["Al", "8j", 0.1334, 0.8769, 0]], "relaxed_in": "r²SCAN", "starting_structure": "a calculated one from the Alexandria database"}, "values": {"mean_charges_e": {"Sr": 1.33, "Zn": -1.22, "Al": 0.2}, "charges_of_unlike_sites_e": {"Zn1": -0.81, "Zn2": -1.43, "Al1": 0.54, "Al2": 0.19, "Al3": 0.04}, "mean_basin_volumes_Å3": {"Sr": 19.1, "Zn": 24.9, "Al": 19.0}}, "ground_state": {"method": "r²SCAN", "program": "our DFT code", "energy_above_hull_meV_per_atom": 17, "magnetic_order": "none"}, "run_times": {"this_property": ["Our DFT code, r²SCAN single point with Bader charges (20 atoms, 256 k-points): 25 s on 16 vCPUs (AMD EPYC)."]}}